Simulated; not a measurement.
{"formula": "MoS2", "space_group": "P6_3/mmc", "property": "point defect", "of": {"defect": "interstitial N"}, "method": {"name": "HSE06 supercell at one k-point, with the atoms relaxed from where r²SCAN+rVV10 left them after a search in PBEsol, and corrected for its size, with r²SCAN+rVV10's changes of energy in a larger supercell of 114 atoms", "program": "VASP 6.6.1, with our DFT code for the band gap and the permittivities, and pydefect 0.10.1 for the correction", "known_error": "This sort of defect wasn't checked systematically, but donors' levels deeper than 0.1 eV were 0.3 eV from measured ones on average, and anion vacancies' 0.5 eV; those tests had no larger supercell and no relaxation in the hybrid. This method failed a later check on impurities of many sorts, though it would have passed without the cases in Ge. It missed 11 of 52 measured levels, and we allowed at most a fifth. With each missed one put at a band edge, it was off by 17% of the gap on average, and a guess of mid-gap by 24%. That leaves out 54 more, which it hadn't settled or hadn't been run for. Of the 33 in hosts other than Ge it missed 2, and was off by 9%, against that guess's 24%."}, "notes": ["Charges from +1 to −3 were calculated, in a supercell of 54 atoms whose images lie 9.5 Å apart. There, at one mean-value k-point, away from Γ, VASP relaxed 19 defect structures with PBEsol, and then, with r²SCAN+rVV10, the best at each charge that the defect held. A relaxation stops, often at its first step in the second functional, once it is predicted to gain under 4 meV more in the first or 8 meV in the second, and that gain is counted. One that runs out of steps may have up to 50 meV left. The size correction (after Kumagai and Oba) uses a static permittivity of 5.8 to 14.8 by axis.", "Each charge's spin was chosen at a k-point that splits degenerate levels, and in PBEsol unless another came close there, so a higher one may be the true one. Only its likeliest places were calculated, so a lower one may have been missed. Only the nearest neighbours are listed, so longer bonds may be left out."], "caution": "Some of these results are doubtful; see the notes after them.", "values": {"host_band_gap_eV": 1.44, "stable_charges": [0, -1], "transition_levels": [{"charges": "0/-1", "above_valence_band_eV": 0.75, "below_conduction_band_eV": 0.7}], "capture_of_a_carrier": {"charge_before": -1, "captures": "hole", "zero_phonon_line_eV": 0.75, "relaxation_energy_eV": 0.09, "mean_phonon_energy_meV": 32, "huang_rhys_factor": 2.7, "classical_barrier_to_nonradiative_capture_eV": 1.25, "emission_peak_if_radiative_eV": 0.66, "emission_width_at_300_K_eV": 0.17}}, "structure": {"cell": {"a": 3.173, "c": 12.435}, "sites": [["Mo", "2c", "1/3", "2/3", 0.25], ["S", "4f", "1/3", "2/3", 0.6249]], "relaxed_in": "r²SCAN+rVV10", "starting_structure": "a measured one from the Crystallography Open Database"}, "ground_state": {"method": "r²SCAN+rVV10", "program": "our DFT code", "energy_above_hull_meV_per_atom": 0, "magnetic_order": "none"}, "notes_on_the_results": {"notes": ["VASP then relaxed the perfect cell and four of the defect's structures in HSE06, on the same lattice but without dispersion forces. The perfect cell's atoms moved by up to 0.02 Å, which gained 0.18 eV, and the defect's structures were given the same moves beforehand. The valence-band top is the perfect cell's highest level, moved by r²SCAN's step from its k-point to the true top. The gap of 1.44 eV is HSE06's by our DFT code on r²SCAN's structure, less the 0.03 eV by which relaxing narrowed it at the cell's k-point.", "With r²SCAN+rVV10, VASP also relaxed the states that are stable or nearly so in a larger supercell, of 114 atoms whose images lie 13.8 Å apart, and corrected them likewise. That changed their energies by −0.02 eV at +1, −0.06 eV at 0 and −0.07 eV at −1. HSE06 wasn't run in that cell, and its energies at those charges are given the same changes.", "As the Fermi level rises through the gap, the defect's charge goes from 0 to −1. (0/−1) lies 0.75 eV above the valence-band top and 0.70 eV below the conduction-band bottom. No positive state was found to be stable in the gap (though the crossing (+1/0) lies only 0.08 eV inside the valence band).", "Counting from the valence-band top, the study from r²SCAN+rVV10's energies, in HSE06's gap of 1.47 eV on r²SCAN's structure, has (0/−1) at 0.66 eV.", "At a charge of −1, it has 1 S at 1.64 Å, and one S atom has moved 1.0 Å away from it. At a charge of 0, with one unpaired electron and 72% of the atoms' spin on one S and one Mo, it has 1 S at 1.63 Å, and one S atom has moved 1.0 Å away from it.", "The defect's own relaxation in HSE06 gained 0.01 eV at +1, 0.00 eV at 0, 0.01 eV at −1 and 0.06 eV at −3.", "At a charge of −1 the defect can capture a hole from the valence-band top, which frees 0.75 eV. The atoms then move, by 1.6 amu^½ Å in mass-weighted distance, and give 0.09 eV to phonons, so the emission peaks at 0.66 eV. By the forces that set off that motion, the phonons' mean energy is 32 meV, and so the Huang–Rhys factor is 2.7. That makes the band 0.12 eV wide at half its height in the cold, and 0.17 eV at 300 K. The two states' parabolas cross 1.3 eV up, which is the classical barrier to capture without light. Any error in HSE06's gap passes into these energies. Stiff modes rule the phonons' mean energy, so the Huang–Rhys factor is a lower bound. In our one test, HSE06 put the emission of C in GaN 0.6 eV too low.", "At a charge of +1 at least one starting structure didn't settle, or rearranged the whole cell, and is left out.", "The functionals r²SCAN+rVV10, HSE06 and DD-RSH-CAM agree that this defect can turn negative (an acceptor level), and that it is stable at a charge of 0 and −1. A level counts here however deep it is, and needn't dope the crystal. The one level that can be compared is (0/−1): r²SCAN+rVV10, HSE06 and DD-RSH-CAM put it 45%, 52% and 51% of the way up their gaps, and differ by 7% of the gap. These results aren't independent: each hybrid starts from r²SCAN+rVV10's structures and spins and tries no other charge, and r²SCAN+rVV10 takes HSE06's band edges.", "Across a series of dopants between the atoms in this crystal, r²SCAN+rVV10 and HSE06 mostly agree on the trend of the levels that both give as values. Among 18 dopants, 64 pairs of those levels have the same charges and lie at least 5% of the gap apart in some functional, and both put 55 of these pairs in the same order. That leaves out any level that one of them doesn't settle, on which they may agree less. On whether a dopant can turn positive, negative, both or neither anywhere in the gap, they agree for 22 of the 23 whose stable charges both give. DD-RSH-CAM has too few of those levels to be compared.", "The remaining notes are on the crystal's structure and ground state.", "At its size, the gap in r²SCAN+rVV10 is typically 20 to 40% too narrow, by our tests, and can be under half the real one."]}, "run_times": {"this_property": ["Our DFT code, r²SCAN single point, 2 runs (6 atoms): 4 s (98 k-points) and 9 s (432 k-points) on 4 vCPUs (Intel Xeon).", "Our DFT code, r²SCAN single point with band energies, 4 runs (6 atoms): from 7 s (98 k-points, bands at 8 k-points) to 11 s (98 k-points, bands at 79 k-points) on 4 vCPUs (Intel Xeon), summing to 34 s.", "Our DFT code, HSE06 single point with band energies (6 atoms, 243 k-points, bands at 4 k-points): 47 s on 16 vCPUs (Intel Xeon).", "Our DFT code, r²SCAN DFPT Γ-point phonons, permittivity and Born charges with their ground state (6 atoms, 243 k-points, further k-points of its own for the field's response): 12 s on 16 vCPUs (Intel Xeon).", "pydefect, finite-size charge corrections, 26 runs: 2 to 3 s each on 4 vCPUs (AMD EPYC), summing to 59 s.", "Its runs, timed or not, include those on the perfect crystal, and the semilocal search for the defect's structures."]}}